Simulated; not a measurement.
{"formula": "Sr3BiN", "space_group": "Pm-3m", "property": "lattice thermal conductivity", "of": {"temperature_K": 300}, "method": {"name": "the phonons' Boltzmann equation with three-phonon, four-phonon and isotope scattering, and wave-like tunnelling between branches, on forces from r²SCAN+rVV10", "program": "The DFT code, phono3py 4.13 and FourPhonon 1.3, with our own scripts for the force constants", "known_error": "In our test of r²SCAN near 300 K on 44 crystals that are bonded in three dimensions, it lay typically 13% above single crystals' measured values and 50% above polycrystals', and one in ten was off by a factor of 2."}, "notes": ["The crystal is taken as perfectly ordered, and any mixing of its elements on one kind of site, as in a solid solution, would usually lower the conductivity, and greatly if their masses differ widely.", "The conductivity is a mean over directions, for the perfect lattice as it is at 0 K, whether or not that survives to this temperature.", "The force constants were fitted to the forces in 74 randomly displaced supercells, with Born charges found by perturbation theory with r²SCAN.", "The strongest bonds set the cubic forces' share, which says little of a loosely held atom.", "The carriers' medians are weighted by the heat that each mode carries, and that of the free path needn't be the product of the other two. These medians follow whichever modes still carry the heat, so more scattering can raise them.", "Branches are counted from the lowest at each wavevector.", "The phonons' mesh has 2,197 wavevectors, and a listed mode's share of the heat is that of all its equivalent wavevectors together. The modes nearest Γ also stand for the longer waves that the mesh misses, so their shares, and those of the lowest frequencies, depend on the mesh.", "Tunnelling between branches is in the conductivity, and is left out of the shares of the heat and of the medians.", "The grains' walls are taken to scatter every phonon.", "Wavevectors q are in the reciprocal axes of the conventional cell.", "The vibrations are calculated without spin–orbit coupling, which can shift them with such heavy atoms.", "The remaining notes are on the crystal's structure and ground state.", "The ground state's two gaps alone don't show whether spin–orbit coupling has inverted the bands.", "Without spin–orbit coupling, the gap in r²SCAN+rVV10 of a compound of Pb, Bi or Po can be far wider than the real one, as it is in PbTe and Bi₂Te₃.", "With spin–orbit coupling a gap in r²SCAN+rVV10 is usually too narrow, unless the bands are inverted, so it needn't be nearer the real one than the gap without."], "caution": "The crystal's structure or ground state is in some doubt; see the notes after the results.", "structure": {"cell": {"a": 5.199}, "sites": [["Sr", "3c", 0, 0.5, 0.5], ["Bi", "1a", 0, 0, 0], ["N", "1b", 0.5, 0.5, 0.5]], "relaxed_in": "r²SCAN+rVV10", "starting_structure": "a calculated one from the Materials Project"}, "values": {"conductivity_W_per_m_K": 3.1, "isotopically_pure_conductivity_W_per_m_K": 3.1, "conductivity_in_100_nm_grains_W_per_m_K": 2.6, "frequency_below_which_heat_is_carried_in_100_nm_grains_cm-1": {"50%": 75, "90%": 293}, "percent_of_heat_by_the_lowest_three_branches_in_100_nm_grains": 43, "lattice_thermal_diffusivity_mm2_per_s": 2.2, "isochoric_heat_capacity_MJ_per_m3_K": 1.39, "heat_carriers": {"median_free_path_nm": 7.3, "median_speed_km_per_s": 1.9, "median_lifetime_ps": 4.8, "percent_of_heat_capacity_that_carries_half_the_heat": 8.2}, "frequency_below_which_heat_is_carried_cm-1": {"50%": 65, "90%": 288}, "percent_of_heat_by_frequency_cm-1": {"0 to 50": 39, "50 to 100": 32, "100 to 150": 13, "150 to 200": 4, "200 to 250": 0, "250 to 300": 5, "300 to 350": 4, "over 350": 2}, "percent_of_heat_by_branch": {"1": 15, "2": 18, "3": 17, "4": 1, "5": 6, "6": 7, "7 to 15": 35}, "modes_that_carry_the_most_heat": [{"branch": 3, "at": "q = (1/13, 1/13, 0)", "equivalent_wavevectors": 12, "frequency_cm-1": 28, "speed_km_per_s": 3.7, "lifetime_ps": 24, "percent_of_heat": 3.0}, {"branch": 1, "at": "q = (1/13, 0, 0)", "equivalent_wavevectors": 6, "frequency_cm-1": 13, "speed_km_per_s": 2.5, "lifetime_ps": 69, "percent_of_heat": 2.4}, {"branch": 2, "at": "q = (1/13, 0, 0)", "equivalent_wavevectors": 6, "frequency_cm-1": 13, "speed_km_per_s": 2.5, "lifetime_ps": 69, "percent_of_heat": 2.4}, {"branch": 2, "at": "q = (1/13, 1/13, 0)", "equivalent_wavevectors": 12, "frequency_cm-1": 18, "speed_km_per_s": 2.5, "lifetime_ps": 41, "percent_of_heat": 2.3}, {"branch": 3, "at": "q = (1/13, 1/13, 1/13)", "equivalent_wavevectors": 8, "frequency_cm-1": 34, "speed_km_per_s": 3.6, "lifetime_ps": 30, "percent_of_heat": 2.0}, {"branch": 3, "at": "q = (1/13, 0, 0)", "equivalent_wavevectors": 6, "frequency_cm-1": 20, "speed_km_per_s": 4.0, "lifetime_ps": 23, "percent_of_heat": 1.9}, {"branch": 2, "at": "q = (2/13, 1/13, 0)", "equivalent_wavevectors": 24, "frequency_cm-1": 28, "speed_km_per_s": 2.3, "lifetime_ps": 26, "percent_of_heat": 1.9}, {"branch": 3, "at": "q = (2/13, 1/13, 0)", "equivalent_wavevectors": 24, "frequency_cm-1": 42, "speed_km_per_s": 3.1, "lifetime_ps": 12, "percent_of_heat": 1.6}], "heat_capacity_weighted_anharmonic_linewidth_percent_of_frequency": 3.0, "cubic_forces_at_classical_thermal_displacements_percent_of_harmonic": 15, "four_phonon_percent_of_heat_carrying_phonons_scattering": 15, "tunnelling_percent_of_conductivity": 7}, "ground_state": {"method": "r²SCAN+rVV10", "program": "dft", "energy_above_hull_meV_per_atom": 0, "magnetic_order": "none"}, "notes_on_the_results": {"notes": ["The conductivity would be 20% higher without four-phonon scattering, and 2% lower in the relaxation-time approximation.", "Our own correction for the longest sound waves, which phono3py's mesh samples poorly, gives 6% of the conductivity.", "Tunnelling isn't calculated again for the mean values without four-phonon scattering, with one isotope of each element and in grains, but is held at 0.22 W/(m K).", "By the fitted force constants, the lowest optical mode at Γ is 72 cm⁻¹, with 57% of its kinetic energy on Bi and 43% on Sr; and the lowest mode of the waves that double the cell, at M, is 36 cm⁻¹, with 100% of its kinetic energy on Sr. Under 40 cm⁻¹ the fit can be off by tens of cm⁻¹, and can hide a weak instability.", "A separate calculation of its harmonic spectrum, by frozen waves, found no imaginary mode at its own wavevectors.", "The remaining notes are on the crystal's structure and ground state.", "Learned potentials relaxed some other structures of this formula and put them higher, and DFT didn't calculate them, so one may still be lower."]}, "run_times": {"this_property": ["Drawing of randomly displaced supercells: 1 s on 4 vCPUs (AMD EPYC).", "r²SCAN+rVV10 single point, 62 runs: from 8 s (20 atoms, 18 k-points) to 20 s (30 atoms, 18 k-points) on 16 vCPUs (AMD EPYC), summing to 13 min.", "r²SCAN+rVV10 single point, 16 runs (20 atoms): from 13 s (2×2×2 k-mesh) to 25 s (16 k-points) on 4 vCPUs (AMD EPYC), summing to 5.2 min.", "r²SCAN DFPT permittivity and Born charges with their ground state (5 atoms, 256 k-points, 2,048-point k-mesh for the density and further k-points of its own for the field's response): 40 s on 4 vCPUs (AMD EPYC).", "phono3py and FourPhonon, phonon Boltzmann transport with three-phonon scattering and randomly sampled four-phonon processes, after a fit of force constants to given forces (5 atoms, 2,197 three-phonon q-points): 76 s on 16 vCPUs (AMD EPYC).", "Together these used 4.1 vCPU-hours."]}}